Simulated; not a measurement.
{"formula": "Ca2RhSnGe", "space_group": "C2/m", "property": "optical response and colour of a metal", "method": {"name": "r²SCAN", "program": "dft", "known_error": "In our tests on 21 metals, its reflectance near 633 nm missed the measured one by 4 percentage points in the median, but by 19 to 28 in copper, TiN and AuAl₂, and in an earlier test by 38 in VN."}, "notes": ["The spectrum is that of independent particles, without local fields or spin–orbit coupling. The free electrons' damping isn't calculated, but taken as 0.1 eV. The transitions between bands are smeared by 0.1 eV, and their lifetimes, which would smooth peaks and dips, are left out.", "A reflectance is a flat surface's at normal incidence, and the colour is that of its mirror reflection in daylight. They and ε are means over polarisations. The film is free-standing and has that mean ε, and the sunlight is AM1.5G. The sphere is far smaller than the wavelength, and a value for a range is a mean over photon energy.", "The lowest plasmon is taken as the first energy at which ε₁ rises through zero with an ε₂ under 2, or under 5 if that zero is sharp. The strongest peak of energy loss can lie far higher. Over 8 eV ε₁ often grazes zero, so the plasmon can be many eV wide, and another zero could have counted. Its energy hasn't been tested against measurement."], "values": {"unscreened_plasma_energy_of_free_electrons_eV": 2.93, "least_unscreened_plasma_energy_over_polarisations_eV": 1.77, "polarisation_of_plasmon_and_onset": "in the direction in which the crystal conducts best", "lowest_plasmon_eV": 13.53, "interband_onset_eV": null, "reflectance_percent": {"450 nm": 44, "550 nm": 46, "633 nm": 49, "650 nm": 49}, "permittivity_at_633_nm": {"ε1": 3.2, "ε2": 19}, "interband_ε2": {"0.5 eV": 22, "0.75 eV": 26, "1 eV": 17, "1.25 eV": 14, "1.5 eV": 16, "2 eV": 18, "3 eV": 9.9, "5 eV": 6.5}, "colour_CIELAB": {"L*": 74, "a*": 2, "b*": 3, "C*": 3}, "sunlight_absorbed_by_an_opaque_piece_percent": 51, "daylight_through_a_10_nm_film_percent": 31, "width_of_hyperbolic_range_eV": 0.01, "absorption_of_a_small_sphere_in_water_um2_per_um3": {"400 to 700 nm": 19, "700 to 1350 nm": 6.8}, "mean_interband_ε2_from_800_to_2500_nm": 19}, "structure": {"cell": {"a": 11.217, "b": 4.425, "c": 10.855, "beta": 119.25}, "sites": [["Ca", "4i", 0.001, 0, 0.1613], ["Ca", "4i", 0.1897, 0, 0.6165], ["Rh", "4i", 0.269, 0, 0.1129], ["Sn", "4i", 0.4902, 0, 0.6298], ["Ge", "4i", 0.3419, 0, 0.9337]], "relaxed_in": "r²SCAN", "starting_structure": "a calculated one from the Open Quantum Materials Database"}, "ground_state": {"method": "r²SCAN", "program": "dft", "energy_above_hull_meV_per_atom": 35, "magnetic_order": "none"}, "notes_on_the_results": {"notes": ["The free electrons' plasma energy is 2.93 eV (4.1 along b, 2.3 nearly perpendicular to the bc plane and 1.8 at 6° from c). The plasmon is given for light polarised in the direction in which the crystal conducts best. That polarisation's ε₁ first rises through zero at 1.21 eV, but with an ε₂ of 14 that is too damped to count as a plasmon. The lowest zero that is sharp, or has little loss, is the plasmon at 13.53 eV.", "Up to 8 eV, the mean ε₂ of the transitions between bands has a local peak of 18 at 1.9 eV. For light polarised in the direction in which the crystal conducts best, the ε₂ of the transitions between bands is already over 1 at 0.3 eV, the lowest energy that is looked at, so no onset is given. A clear window, in which it stays under 1 just above the plasmon, is looked for only where the plasmon lies under 5 eV.", "At 633 nm, by axis, ε is −0.31 + 14i along b, 1.2 + 20i at 58° from a and 8.7 + 22i at 29° from c. Depending on the polarisation, the reflectance runs from 45 to 56%, a contrast of 11 points.", "The absorption of a small sphere of it in water has no strong, clear peak between 0.5 and 5 eV, but rises to 65 μm² per μm³ by 5 eV. The sphere's plasmon needs ε₁ near −3.5 and a small ε₂.", "From 1.54 eV to 4.83 eV, ε₁ is negative for one polarisation and positive for another, and that is the widest of several such stretches. But to count as hyperbolic it has to be larger in size than ε₂ in both, and no such range is 0.05 eV wide. Within that stretch it comes nearest at 2.72 eV, where ε is −2.6 + 12i at 42° from c and 2.1 + 9.9i along b."]}, "run_times": {"this_property": ["r²SCAN single point with independent-particle optics (10 atoms, 288 k-points, 162 bands, k·p interpolation between the k-points): 58 s on 16 vCPUs (AMD EPYC)."]}}